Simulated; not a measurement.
{"formula": "Mn3Pd12Sb", "space_group": "P4/mmm", "property": "Mössbauer parameters", "of": {"nucleus": "121Sb"}, "method": {"name": "r²SCAN", "program": "dft", "known_error": "In our tests its isomer shifts missed 16 measured ones by 0.5 mm/s on average, and its quadrupole couplings missed 83 measured ones of various elements, three of them Sb's, by 10% in the median."}, "notes": ["The parameters are for atoms at rest. Velocities are for the γ ray of 37.13 keV. The coupling is eQVzz, for the ground level's tabulated quadrupole moment Q of −543 mb (Stone, IAEA, INDC(NDS)-0833, 2021).", "The hyperfine field rests on the calculated magnetic order, leaves out its orbital and dipolar parts, and isn't given as a value. At Sb in Pd₂MnSb it was 15% too large (Phys. Rev. C 13, OSTI 7362589).", "The isomer shift is against InSb, from the density at the nucleus by a straight line that is fitted to the measured shifts of 16 sites. In our tests that line put InSb itself at +0.47 mm/s, and not at zero. How well it ranks similar crystals hasn't been tested.", "Spin–orbit coupling is left out, which can move the gradients at and beside Sb. In our tests it moved some heavy elements' by next to nothing, and Bi's in Bi₂Se₃ by over half.", "The gradients are those of the magnetic state, whose order, uneven filling of the orbitals or slight distortion can give a site a gradient or an asymmetry that the structure's symmetry forbids.", "The remaining notes are on the crystal's structure and ground state.", "r²SCAN can give a metal moments that are too large, or that the real one lacks, and can choose the wrong order."], "caution": "Some of these results are doubtful; see the notes after them.", "values": {"sites": {"Sb": {"isomer_shift_mm_per_s": 0.42, "quadrupole_coupling_mm_per_s": -0.51, "Vzz_1e21_V_per_m2": 1.17, "asymmetry": 0, "Vzz_axis": "along c", "contact_hyperfine_field_T": null}}}, "structure": {"cell": {"a": 3.945, "c": 15.621}, "sites": [["Mn", "1a", 0, 0, 0], ["Mn", "2g", 0, 0, 0.2449], ["Pd", "1c", 0.5, 0.5, 0], ["Pd", "1d", 0.5, 0.5, 0.5], ["Pd", "2h", 0.5, 0.5, 0.2466], ["Pd", "4i", 0, 0.5, 0.1227], ["Pd", "4i", 0, 0.5, 0.3703], ["Sb", "1b", 0, 0, 0.5]], "relaxed_in": "r²SCAN", "starting_structure": "a calculated one from the Alexandria database"}, "ground_state": {"method": "r²SCAN", "program": "dft", "energy_above_hull_meV_per_atom": 9, "magnetic_order": "ferromagnetic", "kind_of_order_is_decided_in_this_method": false}, "notes_on_the_results": {"notes": ["At Sb, a coarser mesh of k-points changes the quadrupole coupling by 0.05 mm/s.", "At Sb the calculation gives a contact hyperfine field of zero.", "By Löwdin's projections, Sb's valence shell holds 1.63 s and 3.12 p electrons, of which the p orbital along the axis of Vzz holds 1.04 electrons, and the two across it 1.04 each on average. These counts move charge from anions to cations, so they compare only between sites with like neighbours, and to about 0.03 electron. In our tests an imbalance of under 0.2 electron followed the gradient poorly. In a few test crystals an s electron was worth about −19 mm/s of shift, and a p electron +1.", "The remaining notes are on the crystal's structure and ground state.", "The magnetic order is undecided, since the lowest states are too close to rank with confidence."]}, "run_times": {"this_property": ["r²SCAN single point with electric field gradients, 2 runs (16 atoms, spin-polarised): 47 s (768 k-points) and 1.9 min (392 k-points) on 16 vCPUs.", "r²SCAN single point (16 atoms, 1,152 k-points, spin-polarised): 1.9 min on 16 vCPUs (AMD EPYC).", "Together these used 72 vCPU-minutes."]}}